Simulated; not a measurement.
{"formula": "Sr2Rh3Ge2", "space_group": "Pmma", "property": "plasma frequency and Fermi velocity", "method": {"name": "r²SCAN", "program": "The DFT code and BoltzTraP2 26.3.1", "known_error": "In our tests on 28 metals, its plasma frequencies missed the measured ones by 13% in the median and were mostly too high, most of all in the magnets Fe and FeSn, at 1.7 and 2.6 times the measured."}, "notes": ["BoltzTraP2 interpolated the bands from 805 irreducible k-points. The sums over the Fermi surface are at 300 K, without spin–orbit coupling. The plasma frequency is Drude's, unscreened. All electrons are taken to have one mean free path λ, which isn't calculated. Correlations that make electrons heavier are left out."], "structure": {"cell": {"a": 10.074, "b": 4.111, "c": 7.345}, "sites": [["Sr", "2a", 0, 0, 0], ["Sr", "2f", 0.25, 0.5, 0.3469], ["Rh", "2e", 0.25, 0, 0.6925], ["Rh", "4j", 0.0613, 0.5, 0.6691], ["Ge", "2c", 0, 0, 0.5], ["Ge", "2f", 0.25, 0.5, 0.8778]], "relaxed_in": "r²SCAN", "starting_structure": "a calculated one, made by putting other elements into a structure from the Materials Project or the Crystallography Open Database and relaxing it with the learned potential PET-OMat"}, "values": {"plasma_frequency_eV": 2.49, "rms_fermi_velocity_1e5_m_per_s": 3.27, "resistivity_times_mean_free_path_1e-16_ohm_m2": 27.7, "lowest_plasma_frequency_eV": 2.23, "highest_plasma_frequency_eV": 2.71, "resistivity_times_mean_free_path_along_best_axis_1e-16_ohm_m2": 23.9, "resistivity_times_mean_free_path_along_worst_axis_1e-16_ohm_m2": 31.0}, "ground_state": {"method": "r²SCAN", "program": "dft", "energy_above_hull_meV_per_atom": 70, "magnetic_order": "none"}, "notes_on_the_results": {"notes": ["The plasma frequency is 2.71 eV along b, 2.51 along a and 2.23 along c, with a root mean square of 2.49. On their own k-mesh, these sums have 0.48 states per eV and atom at the Fermi level.", "The resistivity times λ is 23.9 × 10⁻¹⁶ Ω m² along b, 29.2 along a and 31.0 along c, with a harmonic mean of 27.7."]}, "run_times": {"this_property": ["r²SCAN single point with band energies, 7 runs (14 atoms, 144 k-points): from 25 s (bands at 320 k-points) to 68 s (bands at 805 k-points) on 16 vCPUs (Intel Xeon), summing to 4.4 min.", "BoltzTraP2, band interpolation and Boltzmann transport, 4 runs (14 atoms, 9 bands): from 2 s (60 irreducible k-points) to 6 s (805 irreducible k-points) on 4 vCPUs (AMD EPYC), summing to 13 s.", "Together these used 72 vCPU-minutes."]}}